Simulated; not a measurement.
{"formula": "KLiCeBr6", "space_group": "P-31c", "property": "Bader charges", "method": {"name": "r²SCAN+rVV10, with Bader's analysis of the density", "program": "our DFT code", "known_error": "In our tests on over 100 crystals, our DFT code's and VASP's mean charges of an element differed by 0.01 e in the median, and by about 0.3 e at most, in perchlorates, where our DFT code's match a calculation with all the electrons."}, "notes": ["A Bader charge is not an oxidation state: in a salt it's usually smaller, and in an alloy it also counts how the atoms share the space.", "Our own script averages the atoms' charges, and gives any maximum of the density on a bond between two like atoms of a non-metal or metalloid to those atoms.", "The remaining notes are on the crystal's structure and ground state.", "r²SCAN leaves the 4f electron of trivalent Ce at the Fermi level, which can make an insulator a metal. A partly filled 4f shell has several states in r²SCAN, and a calculation can end in one that is up to 0.1 eV per atom above the lowest.", "The gap of a halide in r²SCAN+rVV10 is typically 25 to 35% too narrow, by our tests."], "caution": "The crystal's structure or ground state is in some doubt; see the notes after the results.", "values": {"mean_charges_e": {"K": 0.86, "Li": 0.91, "Ce": 2.06, "Br": -0.64}, "mean_basin_volumes_Å3": {"K": 21.9, "Li": 3.9, "Ce": 18.8, "Br": 42.1}}, "structure": {"cell": {"a": 7.103, "c": 13.866}, "sites": [["K", "2b", 0, 0, 0], ["Li", "2c", "1/3", "2/3", 0.25], ["Ce", "2d", "2/3", "1/3", 0.25], ["Br", "12i", 0.0052, 0.3709, 0.1349]], "relaxed_in": "r²SCAN+rVV10", "starting_structure": "a calculated one from the Alexandria database"}, "ground_state": {"method": "r²SCAN+rVV10", "program": "our DFT code", "energy_above_hull_meV_per_atom": 21, "magnetic_order": "none"}, "notes_on_the_results": {"notes": ["The remaining notes are on the crystal's structure and ground state.", "Its Ce comes out tetravalent, with no moment, which is doubtful in a compound without N, O, F or Cl: in our tests Ce was trivalent in all 30 such compounds that had a gap and a measured structure, though most of their formulas ask for that. So the real crystal, if it exists, may have moments on Ce, and then a narrower gap or none, whatever the method's usual error."]}, "run_times": {"this_property": ["Our DFT code, r²SCAN+rVV10 single point with Bader charges (18 atoms, 75 k-points): 55 s on 16 vCPUs (Intel Xeon)."]}}